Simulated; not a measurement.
{"formula": "Ti4InGe7", "space_group": "I-4m2", "property": "optical response and colour of a metal", "method": {"name": "r²SCAN", "program": "dft", "known_error": "In our tests on 21 metals, its reflectance near 633 nm missed the measured one by 4 percentage points in the median, but by 19 to 28 in copper, TiN and AuAl₂, and in an earlier test by 38 in VN."}, "notes": ["The spectrum is that of independent particles, without local fields or spin–orbit coupling. The free electrons' damping isn't calculated, but taken as 0.1 eV. The transitions between bands are smeared by 0.1 eV, and their lifetimes, which would smooth peaks and dips, are left out.", "A reflectance is a flat surface's at normal incidence, and the colour is that of its mirror reflection in daylight. They and ε are means over polarisations. The film is free-standing and has that mean ε, and the sunlight is AM1.5G. The sphere is far smaller than the wavelength, and a value for a range is a mean over photon energy.", "The lowest plasmon is taken as the first energy at which ε₁ rises through zero with an ε₂ under 2, or under 5 if that zero is sharp. The strongest peak of energy loss can lie far higher. Over 8 eV ε₁ often grazes zero, so the plasmon can be many eV wide, and another zero could have counted. Its energy hasn't been tested against measurement."], "values": {"unscreened_plasma_energy_of_free_electrons_eV": 2.31, "least_unscreened_plasma_energy_over_polarisations_eV": 1.42, "polarisation_of_plasmon_and_onset": "across c", "lowest_plasmon_eV": 17.47, "interband_onset_eV": null, "reflectance_percent": {"450 nm": 55, "550 nm": 56, "633 nm": 55, "650 nm": 55}, "permittivity_at_633_nm": {"ε1": 10, "ε2": 30}, "interband_ε2": {"0.5 eV": 40, "0.75 eV": 47, "1 eV": 38, "1.25 eV": 36, "1.5 eV": 29, "2 eV": 30, "3 eV": 22, "5 eV": 14}, "colour_CIELAB": {"L*": 80, "a*": -1, "b*": 1, "C*": 2}, "sunlight_absorbed_by_an_opaque_piece_percent": 43, "daylight_through_a_10_nm_film_percent": 15, "width_of_hyperbolic_range_eV": 0.0, "absorption_of_a_small_sphere_in_water_um2_per_um3": {"400 to 700 nm": 9.4, "700 to 1350 nm": 3.4}, "mean_interband_ε2_from_800_to_2500_nm": 38}, "structure": {"cell": {"a": 3.721, "c": 28.746}, "sites": [["Ti", "4e", 0, 0, 0.1787], ["Ti", "4f", 0, 0.5, 0.0777], ["In", "2a", 0, 0, 0], ["Ge", "2b", 0, 0, 0.5], ["Ge", "2c", 0, 0.5, 0.25], ["Ge", "2d", 0, 0.5, 0.75], ["Ge", "4e", 0, 0, 0.3436], ["Ge", "4f", 0, 0.5, 0.5941]], "relaxed_in": "r²SCAN", "starting_structure": "a guess, made by putting other elements into another crystal's structure, and relaxing or resizing it with learned potentials"}, "ground_state": {"method": "r²SCAN", "program": "dft", "energy_above_hull_meV_per_atom": 78, "magnetic_order": "none"}, "notes_on_the_results": {"notes": ["The free electrons' plasma energy is 2.31 eV (2.6 across c and 1.4 along c). The plasmon is given for light polarised across c, where the crystal conducts best. That polarisation's ε₁ first rises through zero at 0.44 eV, but with an ε₂ of 56 that is too damped to count as a plasmon. The lowest zero that is sharp, or has little loss, is the plasmon at 17.47 eV.", "For light polarised across c, the ε₂ of the transitions between bands is already over 1 at 0.3 eV, the lowest energy that is looked at, so no onset is given. A clear window, in which it stays under 1 just above the plasmon, is looked for only where the plasmon lies under 5 eV.", "At 633 nm, by axis, ε is 9.2 + 23i across c and 12 + 43i along c. Depending on the polarisation, it reflects 52% across c and 62% along c, a contrast of 11 points by the unrounded values.", "The absorption of a small sphere of it in water has no strong, clear peak between 0.5 and 5 eV, but rises to 36 μm² per μm³ by 5 eV. The sphere's plasmon needs ε₁ near −3.5 and a small ε₂.", "From 2.19 eV to 2.83 eV, ε₁ is negative for one polarisation and positive for another, and that is the widest of several such stretches. But to count as hyperbolic it has to be larger in size than ε₂ in both, and no such range is 0.05 eV wide. Within that stretch it comes nearest at 2.60 eV, where ε is 6.6 + 24i across c and −2.8 + 23i along c."]}, "run_times": {"this_property": ["r²SCAN single point with independent-particle optics (12 atoms, 288 k-points, 160 bands, k·p interpolation between the k-points): 93 s on 4 vCPUs (Intel Xeon)."]}}